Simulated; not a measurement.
{"formula": "ScFe2", "space_group": "Fd-3m", "property": "magnetic ground state among collinear orders", "method": {"name": "r²SCAN", "program": "dft", "known_error": "On metals of V to Ni other than oxides and halides in our tests, it told rightly whether a magnet has a net moment or is an antiferromagnet in 82 of 96, made strong magnets' net moments 14% too large on average, and gave moments to 13 of 22 that have no magnetic order."}, "notes": ["The moments are spins alone, and a site's is that within a sphere whose radius is about 0.4 of its atom's shortest bond.", "Moments that are too large can reverse the polarisation's sign, as they do in iron.", "In our tests r²SCAN made most magnetic metals' net moments too large, a few by over half. A weak moment can be several times too large, and even a large one may not be real."], "caution": "Some of these results are doubtful; see the notes after them.", "structure": {"origin_choice": 2, "cell": {"a": 7.04}, "sites": [["Sc", "8a", 0.125, 0.125, 0.125], ["Fe", "16d", 0.5, 0.5, 0.5]], "relaxed_in": "r²SCAN", "starting_structure": "a measured one from the Crystallography Open Database"}, "values": {"magnetic_order": "ferrimagnetic", "kind_of_order_is_decided_in_this_method": true, "net_moment_μB_per_formula_unit": 3.34, "magnetisation_T": 0.89, "site_moments_μB": {"Sc": -0.75, "Fe": 2.46}, "spin_polarisation_at_fermi_level_percent": -30, "list_of_orders": [{"order": "parallel spins on Fe with Sc opposed", "energy_meV_per_magnetic_atom": 0}, {"order": "spins opposed in 1/4 of the Fe–Fe pairs at 2.49 Å and half at 4.31 Å", "energy_meV_per_magnetic_atom": 170}, {"order": "spins opposed in 1/3 of the Fe–Fe pairs at 2.49 Å and 2/3 at 4.31 Å", "energy_meV_per_magnetic_atom": 209}, {"order": "spins opposed in 2/3 of the Fe–Fe pairs at 2.49 Å and 2/3 at 4.31 Å", "energy_meV_per_magnetic_atom": 365}]}, "measured": ["Measured on ScFe2 (P63/mmc): net moment 0.773 μB/atom (at 4 K, from magnetisation isotherms, on a powder).", "Measured on ScFe2 (P63/mmc): net moment 0.967 μB/atom (at 4.2 K, by magnetometry).", "Measured on ScFe2 (P63/mmc): saturation moment per atom 0.7733 μB (powder, 4 K, magnetometry)."], "ground_state": {"method": "r²SCAN", "program": "dft", "energy_above_hull_meV_per_atom": 0}, "notes_on_the_results": {"notes": ["By their coarse meshes of k-points, the list's energies can be several meV off.", "The polarisation is averaged over about 0.1 eV, and is negative since it favours the minority spin.", "This is the lowest state found from seven collinear starts. The list's distances and energies, per Fe, are from rougher runs with fewer k-points, on the structure relaxed from parallel spins. With the two compared states relaxed and with the full k-points, the best other state whose large spins aren't parallel lies 151 meV per Fe higher. The list leaves out further states, from +366 up."]}}